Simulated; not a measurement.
{"formula": "KLiN2H4S2O6", "space_group": "P2_1", "property": "lattice thermal conductivity", "of": {"temperature_K": 300}, "method": {"name": "the phonons' Boltzmann equation with three-phonon, four-phonon and isotope scattering, and wave-like tunnelling between branches, on forces from r²SCAN", "program": "The DFT code, phono3py 4.13 and FourPhonon 1.3, with our own scripts for the force constants", "known_error": "In our tests near 300 K, some in PBEsol, crystals that were too anharmonic for this method or had imaginary modes came out at 0.3 to 4 times the measured value."}, "notes": ["An element's sites are numbered in the order in which the structure lists them.", "Wavevectors q are in the reciprocal axes of the conventional cell.", "The remaining notes are on the crystal's structure and ground state.", "The gap in r²SCAN is typically 20 to 30% too narrow, by our tests."], "caution": "Some of these results are doubtful; see the notes after them.", "values": {"conductivity_W_per_m_K": null}, "structure": {"cell": {"a": 5.18, "b": 8.461, "c": 8.836, "beta": 105.15}, "sites": [["K", "2a", 0.2039, 0, 0.0379], ["Li", "2a", 0.0979, 0.6892, 0.6581], ["N", "2a", 0.4128, 0.3092, 0.7375], ["N", "2a", 0.4462, 0.4518, 0.4266], ["H", "2a", 0.3268, 0.5476, 0.4291], ["H", "2a", 0.3569, 0.9827, 0.5408], ["H", "2a", 0.46, 0.3397, 0.6356], ["H", "2a", 0.4897, 0.2011, 0.7771], ["S", "2a", 0.0857, 0.308, 0.7055], ["S", "2a", 0.3608, 0.3701, 0.25], ["O", "2a", 0.0022, 0.4734, 0.6789], ["O", "2a", 0.0339, 0.7116, 0.4337], ["O", "2a", 0.0334, 0.243, 0.8465], ["O", "2a", 0.0777, 0.3307, 0.2264], ["O", "2a", 0.4033, 0.4822, 0.1333], ["O", "2a", 0.4727, 0.7288, 0.738]], "relaxed_in": "r²SCAN", "starting_structure": "a measured one from the Crystallography Open Database"}, "ground_state": {"method": "r²SCAN", "program": "dft", "energy_above_hull_meV_per_atom": 74, "magnetic_order": "none"}, "notes_on_the_results": {"notes": ["The conductivity isn't settled, since the calculation gives its phonons a mean width of 15.2% of their frequencies, counting none as over 100%, which is too wide for the method, whose limit is 8%. That width may be the method's error, since the crystal has stiff bonds, with phonons up to 3493 cm⁻¹, and where such bonds swing, as in a molecular ion, this method can overstate four-phonon scattering. Without four-phonon scattering, whose calculated rates are unsure once they are so high, the mean width would be 3.5%. The fitted force constants give no imaginary phonon.", "The solution itself came to 1.02 W/(m K), as a mean over directions. That and the figures below may be far off, and count as no values. In our tests, crystals that were too anharmonic mostly came out at 0.4 to 0.9 times their measured conductivities, but CuI at 4 times. The force constants were fitted to the forces in 142 randomly displaced supercells, with Born charges found by perturbation theory with r²SCAN.", "By direction, the solution came to 1.01 W/(m K) along a, 1.11 along b and 0.95 along c, and its principal values are 0.92, 1.02 and 1.11. The lowest lies 17° from the normal to a and b.", "The heat capacity is 1.95 MJ/(m³ K). In displacements as large as classical thermal motion's, the cubic forces are 14% of the harmonic ones. The strongest bonds set that figure, which says little of a loosely held atom. Over all the modes, most of which carry little heat, the phonons' widths are on average 15.2% of their frequencies, and would be 3.5% without four-phonon scattering. Four-phonon collisions make 37% of the scattering of those that carry the heat.", "Half of the heat is carried by phonons below 36 cm⁻¹, and nine tenths below 120, in a spectrum that reaches 3493 and whose widest gap runs from 1603 to 3303. Half is carried by free paths of over 5.5 nm, in modes that hold 0.48% of the heat capacity. Half is carried by phonons that are faster than 2.3 km/s, and half by those that live longer than 2.1 ps. These medians follow whichever modes still carry the heat, so more scattering can raise them.", "By frequency, in steps of 20 cm⁻¹ from zero, the shares of the heat are 5, 50, 20, 7, 4, 3, 2, 1, 1 and 1%, with 5% above 200. By branch, counted from the lowest at each wavevector, the first 6 carry 21, 30, 25, 2, 2 and 3%, and the other 90 together 18%.", "These are the 8 modes with the largest shares of the heat on this mesh of 175 wavevectors, each with its number of equivalent wavevectors, its frequency, speed and lifetime, and their joint share: branch 3 at q = (0, 0, 1/5), ×2, 33 cm⁻¹, 4.1 km/s, 6.1 ps, 7.6%; branch 3 at q = (0, 1/5, 0), ×2, 36 cm⁻¹, 4.4 km/s, 4.4 ps, 6.5%; branch 2 at q = (0, 1/5, 0), ×2, 21 cm⁻¹, 2.6 km/s, 8.3 ps, 4.4%; branch 2 at q = (1/7, 0, −1/5), ×2, 30 cm⁻¹, 2.6 km/s, 6.2 ps, 3.8%; branch 3 at q = (0, 1/5, 1/5), ×4, 48 cm⁻¹, 3.3 km/s, 2.0 ps, 3.0%; branch 1 at q = (0, 1/5, 1/5), ×4, 26 cm⁻¹, 2.2 km/s, 4.3 ps, 3.0%; branch 1 at q = (0, 0, 1/5), ×2, 19 cm⁻¹, 2.6 km/s, 5.4 ps, 2.8%; branch 2 at q = (0, 0, 1/5), ×2, 23 cm⁻¹, 2.7 km/s, 5.2 ps, 2.8%. The modes nearest Γ also stand for the longer waves that the mesh misses, so their shares, and those of the lowest frequencies, depend on the mesh. The four-phonon rates are sampled at random, so the lifetime and share of a mode that is scattered mostly that way can be far off.", "It would be 25% higher without four-phonon scattering, the same with one isotope of each element, and the same by relaxation times, which treat every collision as resisting the flow. Tunnelling between modes gives 73% of it, or 0.74 W/(m K), which is left out of the shares of the heat above. Our own correction for the longest sound waves, which phono3py's mesh samples poorly, gives 6% of the conductivity. In grains of 100 nm, whose walls scatter every phonon, it is 0.99 W/(m K), or 97% as much. That includes 0.74 W/(m K) of tunnelling, which was calculated again with the walls' scattering added to the modes' widths. Of the heat in those grains, tunnelling aside, half is carried below 39 cm⁻¹ and nine tenths below 127, and the lowest three branches carry 73%. With tunnelling, the conductivity within such a grain is 0.99 W/(m K) along a, 1.08 along b and 0.92 along c. Tunnelling isn't calculated again for the mean values without four-phonon scattering and with one isotope of each element, but is held at 0.74 W/(m K).", "By the fitted force constants, the lowest optical mode at Γ is 56 cm⁻¹, with 54% of its kinetic energy on O (21% on O6 and 18% on O4), 23% on S (20% on S2) and 14% on K; and the lowest mode of the waves that double the cell, at q = (1/2, 0, 0), is 41 cm⁻¹, with 63% of its kinetic energy on O (29% on O1 and 22% on O2) and 19% on S (15% on S1). A mode can be low because its atoms are heavy, so these shares needn't show which atom is held most loosely.", "At 300 K its phonons are strongly damped. Heat then also shifts their frequencies, which is left out, and can change the value by a third or more. The widths and the four-phonon share may be too high, and the conductivity too low, since the crystal has stiff bonds, with phonons up to 3493 cm⁻¹, and where such bonds swing, as in a molecular ion, this method can overstate four-phonon scattering. Hydrogen's zero-point motion is large, and its effect on the force constants is left out. In our test, r²SCAN gave LiH 1.5 times its measured conductivity, and NaH 3 times a pressed pellet's.", "A separate calculation of its harmonic spectrum, by frozen waves, found no imaginary mode at its own wavevectors."]}, "run_times": {"this_property": ["Drawing of randomly displaced supercells: 5 s on 4 vCPUs (AMD EPYC).", "r²SCAN single point, 146 runs: from 7 s (96 atoms, 4 k-points) to 49 s (160 atoms, 6 k-points) on 16 vCPUs, summing to 43 min.", "r²SCAN DFPT permittivity and Born charges with their ground state (32 atoms, 24 k-points, further k-points of its own for the field's response): 31 s on 16 vCPUs (Intel Xeon).", "phono3py and FourPhonon, phonon Boltzmann transport with three-phonon scattering and randomly sampled four-phonon processes, after a fit of force constants to given forces (32 atoms, 175 three-phonon q-points): 33 min on 32 vCPUs (AMD EPYC).", "Together these used 29 vCPU-hours."]}}